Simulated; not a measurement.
{"formula": "Hf3Zr3Al2", "space_group": "R32", "property": "relaxed structure and formation energy", "method": {"name": "r²SCAN", "program": "dft", "known_error": "On alloys and other crystals with few anions or none in our tests, it missed measured formation enthalpies by 0.05 eV per atom and volumes by 1.5% on average. Its competing phases and elements may have used any of our builds. Put on one zero, their energies agreed within 0.13 meV per atom in nine of ten, but about one magnetic run in fifty ended in another state."}, "notes": ["A learned potential took the relaxation's first steps, and DFT finished it. No distortion of lower symmetry was looked for, except any that an order of spins or orbitals brings, so the crystal may be unstable against one.", "The values with spin–orbit coupling rest on a further run, with no atom moved and the spins started along c. All the others leave it out.", "The hull is built from a list of measured and predicted phases of these elements, in the same method. Most of those were relaxed by a learned potential and then loosely by DFT, which in a few left the potential's cell as it was.", "In our tests the cohesive energies of 22 transition metals missed by 0.4 eV per atom on average, and a compound carries its elements' errors in proportion.", "The states at the Fermi level are averaged over about 0.1 eV.", "The formation energy is relative to hcp Hf, ω-Zr (lower in r²SCAN than its usual form) and fcc Al.", "Our list of phases has no other structure of this formula, so none was compared."], "caution": "Some of these results are doubtful; see the notes after them.", "structure": {"cell": {"a": 7.791, "c": 9.537}, "sites": [["Hf", "9d", 0.7508, 0, 0], ["Zr", "9e", 0.2506, 0, 0.5], ["Al", "6c", 0, 0, 0.2487]], "relaxed_in": "r²SCAN", "before_relaxation": {"source": "a calculated one from the Alexandria database", "space_group": "R32", "cell": {"a": 7.803, "c": 9.555}, "sites": [["Hf", "9d", 0.7506, 0, 0], ["Zr", "9e", 0.2507, 0, 0.5], ["Al", "6c", 0, 0, 0.2492]]}}, "values": {"formation_energy_eV_per_atom": -0.202, "energy_above_hull_meV_per_atom": 99, "cohesive_energy_eV_per_atom": 5.62, "band_gap_eV": 0.0, "states_at_fermi_level_per_eV_per_atom": 0.9, "unenhanced_sommerfeld_coefficient_mJ_per_K2_per_mol_of_atoms": 2.13, "density_g_per_cm3": 8.58, "volume_Å3_per_atom": 20.89, "magnetic_order": "ferromagnetic", "kind_of_order_is_decided_in_this_method": false, "net_moment_μB_per_formula_unit": 0.43, "formation_energy_with_spin_orbit_eV_per_atom": -0.203, "band_gap_with_spin_orbit_eV": 0.0, "dimensions_of_bonding": 3, "is_polar": false, "nearest_neighbours_Å": {"Hf–Zr": 2.75, "Hf–Al": 3.07}, "neighbours": {"Hf": "6 Zr (2 at 2.75, 2 at 3.37 and 2 at 3.38 Å), 4 Al (2 at 3.07 and 2 at 3.09 Å) and 4 Hf (2 at 3.36 and 2 at 3.38 Å)", "Zr": "6 Hf (2 at 2.75, 2 at 3.37 and 2 at 3.38 Å), 4 Al (2 at 3.07 and 2 at 3.09 Å) and 4 Zr (2 at 3.37 and 2 at 3.38 Å)", "Al": "6 Hf (3 at 3.07 and 3 at 3.09 Å) and 6 Zr (3 at 3.07 and 3 at 3.09 Å) [icosahedron]"}, "lowest_mixture_of_other_formulas": [{"formula": "Zr4Al3", "space_group": "P6/mmm", "share_of_atoms": 0.583, "formation_energy_eV_per_atom": -0.512, "structure_is_from": "the Materials Project"}, {"formula": "Hf", "share_of_atoms": 0.354}, {"formula": "HfZr2", "space_group": "P6/mmm", "share_of_atoms": 0.062, "formation_energy_eV_per_atom": -0.03, "structure_is_from": "OQMD"}], "energy_above_that_mixture_meV_per_atom": 99}, "notes_on_the_results": {"notes": ["The magnetic order is undecided, since the lowest states are too close to rank with confidence. DFT often gives a metal weak moments that the real one lacks, so this one's may not be real.", "Its states at the Fermi level have no value with spin–orbit coupling, since the ground state and the further runs with it and without it don't all have the same net moment, which may or may not be the coupling's doing."]}, "run_times": {"relaxation_and_ground_state": ["The learned potential PET-MAD, first guess at the structure, which DFT may not use (8 atoms): 11 s on 4 vCPUs (AMD EPYC).", "r²SCAN single point, 5 runs (8 atoms): from 7 s (256 k-points, light settings) to 22 s (9×9×9 k-mesh) on 4 vCPUs (AMD EPYC), summing to 77 s.", "r²SCAN single point, 6 runs (spin-polarised): from 12 s (16 atoms, 128 k-points, light settings) to 57 s (8 atoms, 256 k-points, light settings) on 16 vCPUs, summing to 2.9 min.", "r²SCAN relaxation (8 atoms, 256 k-points, spin-polarised, 4 steps): 36 s on 16 vCPUs (AMD EPYC).", "r²SCAN single point with band energies (8 atoms, 9×9×9 k-mesh, bands at 155 k-points, spin-polarised): 41 s on 16 vCPUs (AMD EPYC).", "r²SCAN single point with density of states, 2 runs (8 atoms, 108 k-points, 864-point k-mesh for the density of states, spin-polarised): 15 to 17 s each on 16 vCPUs (AMD EPYC).", "r²SCAN+SOC single point with density of states (8 atoms, 108 k-points, 864-point k-mesh for the density of states): 48 s on 16 vCPUs (AMD EPYC).", "Together these used 94 vCPU-minutes."]}}